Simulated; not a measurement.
{"formula": "Ge4Se3S", "space_group": "P-1", "property": "a dopant's or impurity's charge states, levels and formation energy", "of": {"defect": "Na on Ge's site", "site": ["Ge", "2i", 0.2437, 0.8702, 0.3798]}, "series": ["Guests on Ge's site in Ge4Se3S (P-1)", "Na on Ge's site in different crystals"], "results": {"r²SCAN+rVV10": {"method": {"name": "r²SCAN+rVV10 supercell at one k-point, searched from several starting structures in PBEsol, corrected for its size, and set against HSE06's band edges, with the energies of the states that are stable or nearly so from a larger supercell of 144 atoms at four k-points", "program": "VASP 6.6.1 for the supercells and the alignment of the band edges, and our DFT code for the host's permittivities, gap in HSE06 and competing phases, with our own scripts for the search, the relaxations and the size correction", "known_error": "As it's run here, 23 levels of single acceptors were 0.20 eV from measured ones on average, or 48% of their mean depth, and mostly too deep. It gave no value for 1 more, which may be the harder ones. The tests of the method as it's run here weren't blind: the calculation, and our rules for which values count, were refined after results on those cases had been seen, though nothing was fitted to them. With earlier builds and no larger supercell, a blind test missed our pass mark on 15 acceptors, whose depths were 0.20 eV from measured ones on average (75% of the mean depth), and mostly too large. Formation energies were checked only for 8 interstitial 3d metals in Si, and were 0.43 eV (16%) from measured ones on average, and mostly too low.", "formation_energies": "They are VASP's, all raised by 0.04 eV, which is our DFT code's difference from it on single points at a charge of −1, each with its own elements. That is because VASP's PAW files here are lighter."}, "values": {"host_band_gap_in_HSE06_eV": 1.46, "stable_charges": [0, -1], "transition_levels": [{"charges": "0/-1", "rests_on": "a hydrogen-like model with r²SCAN's band mass", "above_valence_band_eV": 0.04, "below_conduction_band_eV": 1.41, "kind": "shallow acceptor"}], "formation_energy_with_fermi_level_at_valence_band_top_eV": {"0": 1.02, "-1": 1.06}, "formation_energy_with_fermi_level_in_mid_gap_eV": 0.33, "growth_for_these_energies": {"favours_the_defect": "most", "chemical_potentials_from_elements_at_0_K_eV": {"Na": -2.17, "Ge": 0.0}, "in_equilibrium_with": ["the phases into which the crystal would decompose, in its place", "elemental Ge", "solid GeS₂ from the Materials Project", "solid Na₂Ge₂S₅ (structure by analogy)"]}}, "bader_charges": {"method": "Bader's partition of r²SCAN+rVV10's density in our DFT code, on VASP's structures and spins, in units of e. They are usually much smaller than formal charges.", "by_the_cell's_charge": {"−1": {"guest": 0.86, "atom_that_it_replaces": 0.75, "nearest_neighbours": [{"element": "Ge", "count": 2, "mean_charge": 0.69, "in_the_perfect_crystal": 0.74}, {"element": "Se", "count": 3, "mean_charge": -0.78, "in_the_perfect_crystal": -0.68}, {"element": "S", "count": 3, "mean_charge": -0.91, "in_the_perfect_crystal": -0.86}]}}}, "second_code": {"method": "Our DFT code repeated the stable states in r²SCAN+rVV10 as single points on VASP's structures and spins, with its own PAW files and its own energies of the elements. It then searched each for a lower electronic state, with the spin free and the atoms held. The structures, the band edges, any change in a larger supercell and any hydrogen-like estimate are taken from the first calculation, so those aren't checked.", "formation_energy_from_the_elements_in_mid_gap": {"VASP_eV": -1.88, "dft_eV": -1.84, "difference_as_percent": 1.9}, "search_by_charge": {"−1": "It found no state more than 0.05 eV lower."}}}, "HSE06": {"method": {"name": "HSE06 supercell at one k-point, with the atoms relaxed from where r²SCAN+rVV10 left them after a search in PBEsol, and corrected for its size, with r²SCAN+rVV10's changes of energy in a larger supercell of 144 atoms at four k-points", "program": "Our DFT code, after the semilocal runs in VASP 6.6.1, with our own scripts for the search, the relaxations and the size correction", "known_error": "As it's run here, 22 levels of single acceptors were 0.12 eV from measured ones on average, or 29% of their mean depth. It gave no value for 2 more, which may be the harder ones. The tests of the method as it's run here weren't blind: the calculation, and our rules for which values count, were refined after results on those cases had been seen, though nothing was fitted to them."}, "values": {"host_band_gap_eV": 1.47, "stable_charges": [0, -1], "transition_levels": [{"charges": "0/-1", "rests_on": "a hydrogen-like model with r²SCAN's band mass", "above_valence_band_eV": 0.04, "below_conduction_band_eV": 1.42, "kind": "shallow acceptor"}]}, "second_code": {"method": "For a random sample, VASP repeated this study in HSE06 with its own PAW files, from the same structures of r²SCAN's, which it relaxed. It shares the host's gap, the step from the supercell's k-point to the valence-band top, the permittivity and r²SCAN's changes in a larger supercell. It tried only the spins that r²SCAN had, and made no search for a lower state.", "formation_energy_from_the_elements_in_mid_gap": {"dft_eV": -1.67, "VASP_eV": -1.68, "difference_as_percent": -0.4}, "result": "Neither code has a settled deep level."}}, "DD-RSH-CAM": {"method": {"name": "DD-RSH-CAM supercell at one k-point, with the atoms relaxed from where r²SCAN+rVV10 left them after a search in PBEsol, and corrected for its size, with r²SCAN+rVV10's changes of energy in a larger supercell of 144 atoms at four k-points", "program": "Our DFT code, after the semilocal runs in VASP 6.6.1, with our own scripts for the search, the relaxations and the size correction", "known_error": "As it's run here, 20 levels of single acceptors were 0.53 eV from measured ones on average, or 122% of their mean depth, and mostly too deep. We count that as a miss. It gave no value for 4 more, which may be the harder ones. The tests of the method as it's run here weren't blind: the calculation, and our rules for which values count, were refined after results on those cases had been seen, though nothing was fitted to them."}, "values": {"host_band_gap_eV": 1.41, "stable_charges": [0, -1], "transition_levels": [{"charges": "0/-1", "rests_on": "a hydrogen-like model with r²SCAN's band mass", "above_valence_band_eV": 0.04, "below_conduction_band_eV": 1.37, "kind": "shallow acceptor"}]}, "second_code": {"method": "For a random sample, VASP repeated this study in DD-RSH-CAM with its own PAW files, from the same structures of r²SCAN's, which it relaxed. It shares the host's gap, the step from the supercell's k-point to the valence-band top, the permittivity and r²SCAN's changes in a larger supercell. It tried only the spins that r²SCAN had, and made no search for a lower state.", "result": "Neither code has a settled deep level."}}}, "agreement": "The functionals r²SCAN+rVV10, HSE06 and DD-RSH-CAM agree that this defect can turn negative (an acceptor level), and that it is stable at a charge of 0 and −1. A level counts here however deep it is, and needn't dope the crystal. The one level that can be compared is (0/−1): r²SCAN+rVV10, HSE06 and DD-RSH-CAM make it shallow by the same hydrogen-like model, and differ by under 1% of the gap. These results aren't independent: the hybrids start from r²SCAN+rVV10's structures and spins, or from each other's, and try no other charge, and r²SCAN+rVV10 takes HSE06's band edges.", "formation_energy_from_the_elements_in_mid_gap": {"about": "The guest comes from its element at 0 K, and any atom that it replaces returns to its own, so no compound limits their chemical potentials. The Fermi level is in the middle of HSE06's gap, and each method has its own lowest charge there. The elements have r²SCAN's structures and magnetic orders in each method, but for weak moments and moves worth under 0.05 eV, and any change that r²SCAN found in a larger supercell is added in each. Unless it's noted otherwise, the r²SCAN and rev-vdW-DF2 values are VASP's, shifted by our DFT code's difference from it on single points in r²SCAN. The HSE06 value comes from the same code and supercells as its levels, with no dispersion forces. The rev-vdW-DF2 value comes from single points in VASP on r²SCAN's structures and spins, at each charge within 0.5 eV of the lowest in r²SCAN. HSE06's and rev-vdW-DF2's formation energies haven't been checked against measurements.", "r²SCAN+rVV10": {"program": "VASP, shifted towards our DFT code", "charge": -1, "energy_eV": -1.84}, "HSE06": {"program": "our DFT code", "charge": -1, "energy_eV": -1.67, "by_charge_with_fermi_level_at_valence_band_top_eV": {"−1": -0.94}}, "rev-vdW-DF2": {"program": "VASP, shifted towards our DFT code", "charge": -1, "energy_eV": -1.28}, "agreement": {"on_the_sign": "they agree", "spread_eV": 0.56, "spread_as_percent_of_the_mean_size": 35}}, "explaining_quantities": {"about": "These are for the first supercell, and the charges that came out stable, except those whose energy is only an estimate. Each functional relaxes from the last one's structure, and stops once it's predicted to gain under 8 meV more (16 in r²SCAN, after its first step), so distances may be a few hundredths of an Å off its own minimum, or still the last one's. One k-point can split bonds that should be equal, by as much as 6% for a soft centre in a narrow gap, and so a splitting of that size doesn't show a real distortion. A guest's move off its site may be false too. Orbitals are Kohn–Sham ones at the supercell's one k-point, which misses the band edges, and count from that functional's own valence-band top with no correction for the cell's charge, so they aren't transition levels. The nearest atoms needn't all be bonded.", "host_band_edges_on_r²SCAN+rVV10's_structure_with_the_mean_potentials_aligned": {"r²SCAN+rVV10": {"valence_band_top_eV": 0.0, "conduction_band_bottom_eV": 1.1}, "HSE06": {"valence_band_top_eV": -0.16, "conduction_band_bottom_eV": 1.3}}, "host_static_permittivity_in_r²SCAN_principal_values": [17.0, 17.6, 21.9], "r²SCAN+rVV10": {"moments_and_shares": "within VASP's atomic spheres", "nearest_atoms_of_the_replaced_atom_Å": {"S": [2.44], "Se": [2.56, 2.58]}, "by_charge": {"-1": {"nearest_atoms_Å": {"S": [2.8, 3.28, 3.37], "Se": [2.86, 2.89, 3.19], "Ge": [3.18, 3.28]}, "guest_off_its_site_Å": 0.34, "largest_move_of_a_host_atom_Å": 0.23, "the_cell's_moment_μB": 0, "highest_filled_orbital": {"eV": -0.1, "percent_on_the_guest": 0}, "lowest_empty_orbital": {"eV": 1.27, "percent_on_the_guest": 0}}}}, "HSE06": {"moments_and_shares": "Hirshfeld's and Voronoi's, in our DFT code", "nearest_atoms_of_the_replaced_atom_Å": {"S": [2.43], "Se": [2.56, 2.56]}, "by_charge": {"-1": {"nearest_atoms_Å": {"S": [2.8, 3.3, 3.39], "Se": [2.87, 2.91, 3.22], "Ge": [3.22, 3.31]}, "guest_off_its_site_Å": 0.33, "largest_move_of_a_host_atom_Å": 0.24, "the_cell's_moment_μB": 0, "highest_filled_orbital": {"eV": -0.09, "percent_on_the_guest": 0}, "lowest_empty_orbital": {"eV": 1.65, "percent_on_the_guest": 1}}}}, "DD-RSH-CAM": {"moments_and_shares": "Hirshfeld's and Voronoi's, in our DFT code", "nearest_atoms_of_the_replaced_atom_Å": {"S": [2.44], "Se": [2.56, 2.57]}, "by_charge": {"-1": {"nearest_atoms_Å": {"S": [2.79, 3.29, 3.39], "Se": [2.86, 2.9, 3.22], "Ge": [3.21, 3.31]}, "guest_off_its_site_Å": 0.32, "largest_move_of_a_host_atom_Å": 0.24, "the_cell's_moment_μB": 0, "highest_filled_orbital": {"eV": -0.08, "percent_on_the_guest": 0}, "lowest_empty_orbital": {"eV": 1.6, "percent_on_the_guest": 1}}}}}, "structure": {"host": {"relaxed_in": "r²SCAN+rVV10", "relaxed_by": "our DFT code", "cell": {"a": 5.879, "b": 5.879, "c": 11.485, "alpha": 101.76, "beta": 102.22, "gamma": 100.71}, "sites": [["Ge", "2i", 0.1277, 0.246, 0.1248], ["Ge", "2i", 0.2418, 0.616, 0.6208], ["Ge", "2i", 0.2437, 0.8702, 0.3798], ["Ge", "2i", 0.3627, 0.2547, 0.8678], ["Se", "2i", 0.2075, 0.697, 0.1512], ["Se", "2i", 0.2975, 0.8064, 0.8498], ["Se", "2i", 0.3033, 0.2989, 0.3545], ["S", "2i", 0.1889, 0.2112, 0.6502]], "starting_structure": "an ordered model of a disordered alloy, made by putting other elements into a structure from the Materials Project or the Crystallography Open Database and relaxing it with the learned potential PET-OMat"}, "defect_in_r²SCAN+rVV10": {"supercell_vectors_Å": [[-11.759, 0.017, -0.021], [3.539, -2.952, -10.849], [-3.71, -11.548, 0.007]], "the_16_nearest_atoms_from_the_guest_by_charge_Å": {"-1": [["S", -2.74, -0.21, -0.52], ["Se", -0.17, 2.81, -0.49], ["Se", 0.35, -0.19, -2.86], ["Ge", -0.55, -2.01, 2.4], ["Se", 0.87, -3.0, -0.66], ["S", -1.49, 1.31, 2.61], ["Ge", 2.0, 1.01, 2.4], ["S", 3.29, -0.25, -0.67], ["Ge", -2.59, -2.55, -0.25], ["Se", 1.99, -1.56, 2.65], ["Ge", 2.27, 3.22, -0.26], ["Ge", -2.97, 0.07, -2.85], ["Ge", 0.4, -2.65, -3.19], ["Ge", 2.83, 0.14, -3.07], ["Ge", -0.56, 3.01, -2.96], ["Ge", 3.38, -2.64, -0.32]]}}}, "notes": {"on all the methods": ["Charges from +1 to −1 were calculated, in a supercell of 64 atoms whose images lie 11.8 Å apart. There, at one mean-value k-point, away from Γ, VASP relaxed 41 defect structures with PBEsol, and then, with r²SCAN+rVV10, the best at each charge that the defect held. A relaxation stops, often at its first step in the second functional, once it is predicted to gain under 4 meV more in the first or 8 meV in the second (16 after its first step), and that gain is counted. One that runs out of steps may have up to 50 meV left. The size correction (after Kumagai and Oba) uses a static permittivity of 17 to 22 by axis. Of the structures in PBEsol, 4 began from random distortions on the reported site, at a charge of −1. Where PBEsol left other forms near the best there, the lowest few were relaxed in r²SCAN+rVV10 too. That stage found no clearly lower state that is counted. Each of three sites of Ge had its own search through the charges. The numbers here are for the site Ge3, on which the defect costs least in r²SCAN+rVV10, to within 0.05 eV, at a charge of −1. Of the four sites that Ge has, only three were calculated.", "The levels on the other sites are only for information, and are from r²SCAN+rVV10's energies in the first supercell, counted from HSE06's valence-band top. On Ge2 it costs as much in mid-gap, and has (0/−1) shallow, about 0.042 eV from the valence-band top by a hydrogen-like model. On Ge1 it costs 0.05 eV more in mid-gap, and has (0/−1) shallow, about 0.042 eV from the valence-band top by a hydrogen-like model.", "Only the nearest neighbours are listed, so longer bonds may be left out.", "An element's sites are numbered in the order in which the structure lists them.", "Every value leaves out spin–orbit coupling, which in r²SCAN+rVV10 hardly changes the host's gap.", "The host was relaxed with its symmetry kept. On a coarser k-mesh that both codes took, VASP's gap with the supercell's PAW files differs from our DFT code's in HSE06 by −0.006 eV (−0.4%), and in DD-RSH-CAM by +0.026 eV (+1.8%).", "DD-RSH-CAM's share of exact exchange comes from the electronic permittivity in r²SCAN, and wasn't made self-consistent. Fitted to the screening in the random-phase approximation on r²SCAN's bands, its inverse range is 1.24 Å⁻¹.", "The search can still miss a lower structure. In 91 settled defects of a random sample, twelve further random starting structures at each charge that they held lowered the least energy at some Fermi level by over 0.1 eV in 11, in r²SCAN's first supercell. The median of those falls was 0.4 eV (17% of the gap), and the largest 1.9 eV. Counting unstable charges too, 27 of 424 states fell by over 0.1 eV. This record's values include no such further random structures.", "To scale any error here, 0.1 eV is 6.9% of this crystal's gap in HSE06. The tests and other runs of ours that the methods' notes cite mostly used earlier builds of the programs."], "on r²SCAN+rVV10": ["Aligned by the mean electrostatic potential, HSE06's valence-band top lies 0.16 eV below r²SCAN+rVV10's, and its conduction-band bottom 0.19 eV above r²SCAN+rVV10's, whose gap is 1.10 eV with the supercell's settings. Unless it is said below, a deep level stays put while those edges move, so its depth changes by that edge's shift.", "With r²SCAN+rVV10, VASP also relaxed the states that are stable or nearly so in a larger supercell, of 144 atoms whose images lie 15.6 Å apart, and corrected them likewise. That changed their energies by −0.04 eV at −1. In that cell they and the perfect crystal were last relaxed with four k-points in place of one, which by itself changed their energies by up to 0.03 eV. The results include those changes, while the structures are the first cell's. Any other charge takes the change of the nearest one that was repeated. Counting from the valence-band top, the first cell alone gave (0/−1) shallow, about 0.042 eV from the valence-band top by a hydrogen-like model.", "The level (0/−1) is shallow: no deeper state of its hole was found by a search that began in PBEsol, and a hydrogen-like model with a calculated band mass of 1.1 free-electron masses binds it by roughly 0.042 eV.", "At a charge of −1, it has 3 S at 2.80 to 3.37 Å, 3 Se at 2.86 to 3.19 Å and 2 Ge at 3.18 to 3.28 Å, where Ge had 3 S at 2.43 to 3.53 Å, 2 Se at 2.56 Å and 1 Ge at 3.48 Å, and lies 0.3 Å off the site.", "These energies put the crystal 31 meV per atom above its competing phases of other formulas, so it is taken as level with them, which narrows the chemical potentials' range or fixes them.", "With the Fermi level at the valence-band top, the formation energy is 2.29 eV at a charge of +1. By these runs that charge is never stable, and in a larger cell the defect may not keep it.", "With the Fermi level less than 0.40 eV below the conduction-band bottom its energy is below zero, so it would form until it had pushed the Fermi level back.", "The chemical potentials rest on energies at 0 K in r²SCAN+rVV10, by our DFT code, of the elements, the host and any competing phases, each relaxed within its symmetry and searched for lower magnetic states in small cells. Those phases were picked from lists of known and predicted crystals by earlier calculations and learned potentials' estimates, so one may have been missed. Unmeasured cells that seem to be only the host with a little of the guest weren't counted."], "on HSE06": ["Our DFT code then relaxed the perfect cell and three of the defect's structures in HSE06, on the same lattice but without dispersion forces. The perfect cell's atoms moved by up to 0.02 Å, which gained 0.02 eV, and the defect's structures were given the same moves beforehand. The valence-band top and the gap of 1.47 eV are HSE06's by our DFT code for the crystal's own cell, whose atoms were relaxed likewise, but on a k-mesh and with its symmetry kept. That widened the gap by 0.01 eV.", "At each structure's end our DFT code searched for a lower electronic state, with the net spin free. The atoms were held in that search, so it can miss a state that is lower only once they have moved. For the states that count it found none more than 0.03 eV lower.", "With r²SCAN+rVV10, VASP also relaxed the states that are stable or nearly so in a larger supercell, of 144 atoms whose images lie 15.6 Å apart, and corrected them likewise. That changed their energies by −0.04 eV at −1. In that cell they and the perfect crystal were last relaxed with four k-points in place of one, which by itself changed their energies by up to 0.03 eV. HSE06 wasn't run in that cell, and its energies at those charges are given the same changes. Any other charge takes the change of the nearest one that was repeated.", "As the Fermi level rises through the gap, the defect's charge goes from 0 to −1. (0/−1) is shallow: no deeper state of its hole was found, and a hydrogen-like model with a calculated band mass of 1.1 free-electron masses binds it by roughly 0.042 eV. No positive state was found to be stable in the gap.", "Counting from the valence-band top, the study from r²SCAN+rVV10's energies, in HSE06's gap of 1.46 eV on r²SCAN's structure, has (0/−1) shallow, about 0.042 eV from the valence-band top by a hydrogen-like model.", "At a charge of −1, it has 3 S at 2.80 to 3.39 Å, 3 Se at 2.87 to 3.22 Å and 2 Ge at 3.22 to 3.31 Å, where Ge had 3 S at 2.43 to 3.55 Å, 3 Se at 2.55 to 3.41 Å and 1 Ge at 3.49 Å, and lies 0.3 Å off the site.", "In HSE06 some of the charge is in a band at a charge of 0, so that state is left out.", "The defect's own relaxation in HSE06 gained 0.03 eV at +1 and 0.02 eV at −1.", "These further numbers aren't settled. A state at a charge of 0 isn't counted, since some of the charge is in a band. If it is counted, then by HSE06's own states, at +1, 0 and −1, (0/−1) lies 0.08 eV above the valence-band top. The energy of so spread a hole depends on the cell. At its one k-point, the perfect crystal's highest filled level lies 0.15 eV below the valence-band top, and the hole gains up to 0.09 eV by exchange with itself.", "A shallow level's depth isn't the hybrid's own, since the model takes the mass and permittivity that the study in r²SCAN used."], "on DD-RSH-CAM": ["Our DFT code then relaxed the perfect cell and three of the defect's structures in DD-RSH-CAM, on the same lattice but without dispersion forces. The perfect cell's atoms moved by up to 0.02 Å, which gained 0.01 eV, and the defect's structures were given the same moves beforehand. The valence-band top and the gap of 1.41 eV are DD-RSH-CAM's by our DFT code for the crystal's own cell, whose atoms were relaxed likewise, but on a k-mesh and with its symmetry kept. That hardly changed the gap. DD-RSH-CAM's share of exact exchange falls from 100% at short range to 8% at long range, which is the inverse of the crystal's electronic permittivity, and is half way between at 0.4 Å.", "At each structure's end our DFT code searched for a lower electronic state, with the net spin free. The atoms were held in that search, so it can miss a state that is lower only once they have moved. For the states that count it found none more than 0.03 eV lower.", "With r²SCAN+rVV10, VASP also relaxed the states that are stable or nearly so in a larger supercell, of 144 atoms whose images lie 15.6 Å apart, and corrected them likewise. That changed their energies by −0.04 eV at −1. In that cell they and the perfect crystal were last relaxed with four k-points in place of one, which by itself changed their energies by up to 0.03 eV. DD-RSH-CAM wasn't run in that cell, and its energies at those charges are given the same changes. Any other charge takes the change of the nearest one that was repeated.", "As the Fermi level rises through the gap, the defect's charge goes from 0 to −1. (0/−1) is shallow: no deeper state of its hole was found, and a hydrogen-like model with a calculated band mass of 1.1 free-electron masses binds it by roughly 0.042 eV. No positive state was found to be stable in the gap.", "Counting from the valence-band top, the study from r²SCAN+rVV10's energies, in HSE06's gap of 1.5 eV, has (0/−1) shallow, about 0.042 eV from the valence-band top by a hydrogen-like model.", "At a charge of −1, it has 3 S at 2.79 to 3.39 Å, 3 Se at 2.86 to 3.22 Å and 2 Ge at 3.21 to 3.31 Å, where Ge had 3 S at 2.43 to 3.54 Å, 3 Se at 2.56 to 3.40 Å and 2 Ge at 3.40 to 3.47 Å, and lies 0.3 Å off the site.", "In DD-RSH-CAM some of the charge is in a band at a charge of 0, so that state is left out.", "The defect's own relaxation in DD-RSH-CAM gained 0.03 eV at +1 and 0.02 eV at −1.", "These further numbers aren't settled. A state at a charge of 0 isn't counted, since some of the charge is in a band. If it is counted, then by DD-RSH-CAM's own states, at +1, 0 and −1, (0/−1) lies 0.14 eV above the valence-band top. The energy of so spread a hole depends on the cell. At its one k-point, the perfect crystal's highest filled level lies 0.15 eV below the valence-band top, and the hole gains up to 0.13 eV by exchange with itself.", "A shallow level's depth isn't the hybrid's own, since the model takes the mass and permittivity that the study in r²SCAN used."]}, "run_times": ["HSE06 single point, with a search for lower states, in our DFT code (64 atoms): 388 s on 8 vCPUs (Intel Xeon).", "HSE06 relaxation, with a search for lower states, in our DFT code, 4 runs (64 atoms): 283 to 830 s each on 8 vCPUs (AMD EPYC, Intel Xeon).", "HSE06 band edges of the host in our DFT code (16 atoms): 18 s on 16 vCPUs (AMD EPYC).", "HSE06 relaxation of the host's own cell in our DFT code (16 atoms): 236 s on 8 vCPUs (Intel Xeon).", "HSE06 band edges of the host in our DFT code (16 atoms): 35 s on 8 vCPUs (AMD EPYC).", "DD-RSH-CAM single point, with a search for lower states, in our DFT code (64 atoms): 600 s on 8 vCPUs (Intel Xeon).", "DD-RSH-CAM relaxation, with a search for lower states, in our DFT code, 4 runs (64 atoms): 554 to 2,123 s each on 8 vCPUs (Intel Xeon).", "DD-RSH-CAM band edges of the host in our DFT code (16 atoms): 32 s on 16 vCPUs (AMD EPYC).", "DD-RSH-CAM relaxation of the host's own cell in our DFT code (16 atoms): 495 s on 8 vCPUs (Intel Xeon).", "DD-RSH-CAM band edges of the host in our DFT code (16 atoms): 177 s on 8 vCPUs (Intel Xeon).", "HSE06 single point of a reference in our DFT code, 2 runs (1 to 2 atoms): 14 to 16 s each on 8 vCPUs (AMD EPYC).", "r²SCAN+rVV10 single point, with a search for lower states, in our DFT code, 2 runs (64 atoms): 118 to 221 s each on 8 vCPUs (Intel Xeon).", "r²SCAN+rVV10 single point of a reference in our DFT code, 2 runs (1 to 2 atoms): 3 to 5 s each on 8 vCPUs (AMD EPYC, Intel Xeon)."]}